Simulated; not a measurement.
{"step": "CH3CH(CH3)OH* → CH3CH(CH3)O* + H*", "covered_by": "Cl*, 6 in the cell, or 6.0 a nm²", "face": "Rh(111)", "about": "Part of a network of reactions for the thermal atomic layer deposition of Rh on itself. The slab was cut from the crystal at rev-vdW-DF2's lattice (a = 3.811 Å), and is 6.6 Å thick, with its lowest 50% of atoms held. In rev-vdW-DF2's tests of this slab with Cl, CO and an adatom, a finer k-mesh than the energies' moved an energy of adsorption by up to 0.01 eV (0.6%), a wider cell (where the site was the same) by 0.04 eV (2.1%), and more held layers by 0.06 eV (3.0%), where the percentages are of those energies' mean size. The clean slab has no moment in rev-vdW-DF2, but r²SCAN+rVV10 has a magnetic state that is 3 meV an atom lower, which isn't used.", "method": "Plane-wave PAW DFT in our DFT code. rev-vdW-DF2 made the structures and vibrations, from starts that learned potentials proposed, and r²SCAN+rVV10, optB88-vdW and RPBE are single points on those structures. optB88-vdW is close kin to rev-vdW-DF2, so their agreement shows little. RPBE has no dispersion, so it binds large fragments too weakly, to the slab and to each other. A star marks what is adsorbed. Energies are electronic, with no zero-point energy unless they say so. PET-MAD ran with D3 dispersion. The slab is Rh64, with its lowest 32 atoms held, in a cell of 1.01 nm² by 25 Å, with a dipole correction. Its k-mesh is 2×2 shifted for structures and 3×3 shifted for energies, which are extrapolated from a Gaussian smearing of 0.2 eV. Each energy had a search for lower electronic states. rev-vdW-DF2's also tested for a magnet, and the other methods have spin only where it found one. In a bond or a structure the slab's atoms are marked (s) and the layer's (l), and z is from the slab's highest atom under the layer alone. Atoms count as bonded within 1.22 times the sum of their covalent radii plus 0.1 Å, and hollows of different stacking aren't told apart. Wavenumbers are with the slab held still, so by the reduced mass the stretch of a bond to one of its atoms is too low, by up to about half where that atom is much the lighter. The layer is held still too, so the stretch of a heavy atom's bond to one of its light atoms can be several times too low. The layer's copies are spectators, and whatever the equation names is added to them. Every structure has that same count, which stay whole on the slab but are arranged anew, and its energy is taken against the layer alone, as its own search arranged it, which needn't be the lowest way. What is added can squeeze the spectators into the rest of a small cell, which can cost more than on a wide face at this coverage. Only a metal atom that is added, bare or in a complex, may bond to spectators, and not if one of its ligands is their like. Any other bond to one counts as another species, and so as another step. Whether such a layer would form, or last at a process's temperature, isn't tested here. Each reactant and product is at its lowest found, in a cell of its own with the whole layer.", "the_layer_alone_in_rev-vdW-DF2": {"copies_by_their_bonds": {"Cl to 3 Rh": 4, "Cl to 2 Rh": 2}}, "search": "The learned potential PET-MAD began 18 scans and 40 guesses with the bonds half made, tried tops in 64 further arrangements of the spectators, and refined the lowest. DFT tried 3 of its lowest paths, and a lower one may exist. Moves between sites, of the spectators too, are taken to be faster than the step.", "known_errors": ["Against 15 barriers of small molecules on Ru, Rh, Ir and NiAl, derived from measurements (three are those of functionals that match molecular beams, one of them RPBE), the mean absolute error was 0.41 eV (46% of the mean size) in rev-vdW-DF2, 0.50 (55%) in r²SCAN+rVV10, 0.35 (39%) in optB88-vdW and 0.16 (18%) in RPBE. On average rev-vdW-DF2 put the 7 from the gas 0.56 eV (77%) too low, the 5 splittings on the surface 0.29 eV (31%) too low and the 3 recombinations 0.28 eV (22%) too high. In rev-vdW-DF2, 29 differences between them of over 0.2 eV (0.87 on average) were 58% off, and 86% had the right sign. So rev-vdW-DF2 missed our pass mark (0.2 eV and 25%, with differences under 50% off and 85% right in sign). RPBE met it. Trends between faces are barely tested. No measured case had a halogen, a precursor or a large ligand, or was on Mo or a silicide.", "That check is of clean faces. Among spectators only two values were checked, water's binding among O on Ru and CO's barrier to burning among O on Rh (with 0.44 of a layer, against the measured 0.5), and the mean absolute error was 0.18 eV (20% of the mean size) in rev-vdW-DF2, 0.33 (37%) in r²SCAN+rVV10, 0.18 (21%) in optB88-vdW and 0.27 (30%) in RPBE. These are too few for a pass.", "A lower arrangement may exist. A fragment that is no step's reactant has seldom had such a start.", "Of 161 random states and tops on covered faces, a search twice as long from another seed found one lower by over 0.1 eV for 29 (18%), by 1.12 eV at most, and only a higher one for 25. It found one for 1 of the 2 that had none.", "In 14 random cases with no spin in the narrower cells, VASP's r²SCAN+rVV10 gave the saddles' heights over their two ends within 0.008 eV of this program's on average (1.0% of their mean size), and 0.04 eV at worst."], "outcome": "The top is a saddle that was converged on DFT's forces, with a negative curvature along its mode. DFT relaxations from its two sides gave the structures before and after it. Those could stop at 0.05 eV/Å, so either may be a shelf and no true minimum.", "top_above_the_reactants_eV": {"covered": {"rev-vdW-DF2": 1.12, "r²SCAN+rVV10": 1.24, "optB88-vdW": 1.2, "RPBE": 1.29, "range": "0.17 eV, 14% of their mean size (0.12 eV without RPBE)"}, "clean": {"rev-vdW-DF2": 0.79, "r²SCAN+rVV10": 0.83, "optB88-vdW": 0.84, "RPBE": 0.97}}, "top_above_the_free_molecule_eV": {"covered": {"rev-vdW-DF2": 0.27, "r²SCAN+rVV10": 0.14, "optB88-vdW": 0.18, "RPBE": 1.48, "range": "1.34 eV, 259% of their mean size (0.13 eV without RPBE)", "signs": "agree"}, "clean": {"rev-vdW-DF2": -0.03, "r²SCAN+rVV10": -0.2, "optB88-vdW": -0.06, "RPBE": 1.02}}, "rise_of_the_top_from_the_clean_face_eV": {"rev-vdW-DF2": 0.3, "r²SCAN+rVV10": 0.34, "optB88-vdW": 0.24, "RPBE": 0.46, "range": "0.22 eV, 66% of their mean size (0.10 eV without RPBE)", "signs": "agree"}, "rates": {"about": "By transition-state theory, at kT/h over the highest in free energy of the top and the two sides, with no tunnelling, diffusion or count of equivalent paths. Where two fragments meet, a constant is per site, and is to be multiplied by both coverages. The adsorbate's atoms vibrate harmonically on a rigid slab, with imaginary modes and those under 50 cm⁻¹ raised to that, which understates the entropy of what is loosely bound. They leave out the layer's own vibrations and the entropy of its arrangements. The products apart have no energy here, so no rise to them is counted.", "°C": [200, 300, 400], "forward": {"rev-vdW-DF2_zero_point_change_to_the_top_eV": -0.21, "rev-vdW-DF2_prefactor_over_the_top_at_300_°C_per_s": "2.2e+12", "log10_rate_constant_per_s": {"rev-vdW-DF2": [2.6, 4.3, 5.6], "r²SCAN+rVV10": [1.4, 3.3, 4.7], "optB88-vdW": [1.8, 3.7, 5.0], "RPBE": [0.8, 2.9, 4.3], "range": [1.8, 1.4, 1.3], "range_without_RPBE": [1.2, 1.0, 0.9]}}, "from_the_gas": {"about": "Of an ideal gas that is trapped at every collision, and then either leaves or takes this step, on 15 sites a nm². It assumes a free way to where the path begins, which may be a ready hole in the layer, so the real chance may be orders of magnitude lower.", "collisions_per_site_and_s_at_10_Pa": [10000.0, 9500.0, 8700.0], "log10_chance_per_collision_if_the_way_in_is_free": {"rev-vdW-DF2": [-5.7, -5.4, -5.1], "r²SCAN+rVV10": [-4.3, -4.2, -4.1], "optB88-vdW": [-4.8, -4.6, -4.4], "RPBE": [-18.6, -16.0, -14.1], "range": [14.3, 11.8, 10.0], "range_without_RPBE": [1.4, 1.2, 1.0]}}}, "in_rev-vdW-DF2": {"apart": {"CH3CH(CH3)OH*": "O to 1 Rh", "H*": "H to 3 Rh"}, "along_the_path": {"before": {"eV_against_the_top_on_the_structures_mesh": -1.12, "parting_O11–H12_Å": 0.98, "bonded": "O to 1 Rh"}, "top": {"eV_against_the_top_on_the_structures_mesh": 0.0, "parting_O11–H12_Å": 1.56, "bonded": "O to 1 Rh; H to 2 Rh"}, "after": {"eV_against_the_top_on_the_structures_mesh": -0.35, "parting_O11–H12_Å": 2.43, "bonded": "O to 1 Rh; H to 3 Rh"}}, "at_the_top": {"bonds_to_the_slab_Å": {"O11–Rh(s)": [2.05], "H12–Rh(s)": [1.8, 1.97]}, "own_bonds_Å": {"C1–C5": 1.53, "C5–C7": 1.52, "C5–O11": 1.44}, "bader_charge_e": -0.24, "bader_charges_e": {"C1": 0.03, "C5": 0.47, "C7": 0.02, "O11": -0.9}, "work_function_eV": {"the_layer_alone": 5.45, "with_it": 5.2}, "wavenumbers_cm-1": "871i 60 78 110 120 159 216 237 290 381 409 518 565 811 883 902 916 984 1070 1116 1146 1283 1306 1338 1356 1420 1426 1433 1447 2927 2936 2943 3007 3016 3018 3020", "to_the_nearest_spectators_Å": ["H6–Cl(l) 2.63", "H6–Cl(l) 2.69", "H8–Cl(l) 2.75"], "structure_Å": "C1 0.00 0.00 4.17; H2 -0.67 -0.18 5.03; H3 0.29 -0.97 3.75; H4 0.91 0.51 4.53; C5 -0.71 0.85 3.12; H6 -1.59 0.30 2.75; C7 -1.16 2.20 3.66; H8 -1.74 2.74 2.91; H9 -0.30 2.81 3.96; H10 -1.80 2.04 4.54; O11 0.23 1.03 2.05; H12 0.19 -0.27 1.18; Rh(s) 0.00 1.44 0.05; Rh(s) -1.27 -0.94 0.04; Rh(s) 1.43 -0.89 0.04; Cl(l) -2.10 -2.16 2.00; Cl(l) -4.08 0.76 1.84; Cl(l) -0.63 5.07 1.96"}}, "notes": ["In RPBE the reactant lies above the free molecule at this structure, so barriers and rates from that state mean little there."], "doubts": ["The barrier to getting through the layer from the gas has no estimate here, and may be what limits this step."], "run_times": ["a search for a fragment's layers with the learned potential PET-MAD (80 atoms): 1,320 s on 16 vCPUs (AMD EPYC).", "anneals by molecular dynamics, and relaxations with a learned potential, and not DFT (70 atoms): 82 s on one shared H100.", "relaxations with a learned potential, and not DFT (70 atoms): 1 s on one shared H100.", "rev-vdW-DF2 relaxation of a slab in our DFT code, 4 runs (70 atoms): 43 to 54 s each on 16 vCPUs (AMD EPYC).", "rev-vdW-DF2 single point on a slab in our DFT code, with a search for lower electronic states, 4 runs (70 to 82 atoms): 23 to 378 s each on 16 vCPUs (AMD EPYC).", "a search for a fragment's poses with the learned potential PET-MAD (76 atoms): 473 s on 16 vCPUs (AMD EPYC).", "a search for a step's saddles with the learned potential PET-MAD, 2 runs (76 to 82 atoms): 911 to 1,925 s each on 16 vCPUs (AMD EPYC, Intel Xeon).", "a search for a fragment's poses among spectators with the learned potential PET-MAD (82 atoms): 489 s on 16 vCPUs (Intel Xeon).", "rev-vdW-DF2 search for a saddle and its ends in our DFT code, with the learned potential PET-MAD choosing the steps (82 atoms): 1,006 s on 16 vCPUs (Intel Xeon).", "r²SCAN+rVV10 single point on a slab in our DFT code, with a search for lower electronic states, 2 runs (70 to 82 atoms): 138 to 233 s each on 16 vCPUs (AMD EPYC).", "optB88-vdW single point on a slab in our DFT code, with a search for lower electronic states, 2 runs (70 to 82 atoms): 42 to 139 s each on 16 vCPUs (AMD EPYC, Intel Xeon).", "RPBE single point on a slab in our DFT code, with a search for lower electronic states, 2 runs (70 to 82 atoms): 34 to 60 s each on 16 vCPUs (AMD EPYC).", "rev-vdW-DF2 force constants of an adsorbate by finite differences in our DFT code, 2 runs (82 atoms): 476 to 902 s each on 16 vCPUs (AMD EPYC, Intel Xeon)."]}